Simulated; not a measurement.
{"formula": "AlVTe2O8", "space_group": "P2_1/c", "property": "an insulator's quasiparticle gap, as photoemission measures it", "method": {"name": "G₀W₀, starting from the crystal as relaxed in r²SCAN+rVV10", "program": "dft", "settings": {"start": "HSE06"}, "as_run": ["G₀W₀ from HSE06, by the DFT code, on the structure that r²SCAN+rVV10 relaxed in the DFT code, with the screening's full dependence on frequency and without spin–orbit coupling or phonons."], "by_quantity": ["band gap, least direct gap: G₀W₀ from HSE06"], "in_general": "One step of many-body perturbation theory corrects a starting functional's band edges for screened exchange and correlation. Excitons, phonons and spin–orbit coupling, which usually lower absorption edges, are left out. Started from r²SCAN it averaged 0.1 eV above 24 simple solids' measured gaps, and started from HSE06 0.3, scattering by 0.2. Those tests extrapolated the basis, where this calculation takes the DFT code's correction for it, and their errors needn't hold where compact d or f levels form a band edge. The DFT code calculates the quasiparticle levels. Our own scripts extrapolate them in k-points, apply the DFT code's correction for the incomplete basis, interpolate the corrections onto the crystal's denser bands, and for heavy atoms may estimate spin–orbit coupling from its effect in r²SCAN."}, "notes": ["G₀W₀ from HSE06, by the DFT code, on the structure that r²SCAN+rVV10 relaxed in the DFT code, with the screening's full dependence on frequency and without spin–orbit coupling or phonons."], "caution": "Some of these results are doubtful; see the notes after them.", "structure": {"cell": {"a": 7.846, "b": 4.8, "c": 17.574, "beta": 113.23}, "sites": [["Al", "4e", 0.011, 0.2498, 0.1758], ["V", "4e", 0.2766, 0.2272, 0.4288], ["Te", "4e", 0.205, 0.6723, 0.0675], ["Te", "4e", 0.3339, 0.7373, 0.7796], ["O", "4e", 0.0332, 0.0798, 0.5796], ["O", "4e", 0.0989, 0.0449, 0.9008], ["O", "4e", 0.0991, 0.5689, 0.2501], ["O", "4e", 0.2226, 0.5675, 0.8624], ["O", "4e", 0.2342, 0.0769, 0.2148], ["O", "4e", 0.3335, 0.1094, 0.5336], ["O", "4e", 0.3738, 0.6116, 0.1795], ["O", "4e", 0.4522, 0.1234, 0.9196]], "relaxed_in": "r²SCAN+rVV10", "starting_structure": "a measured one from the Crystallography Open Database"}, "values": {"band_gap_by_G₀W₀_from_HSE06_in_eV": 4.75, "least_direct_gap_by_G₀W₀_from_HSE06_in_eV": 4.77, "excess_of_the_least_direct_gap_over_the_band_gap_by_G₀W₀_from_HSE06_in_eV": 0.02}, "notes_on_the_results": {"notes": ["Band gap by G₀W₀: 4.75 eV, indirect, from a point near k = (0, 0.29, 0) to the zone-boundary point k = (0.5, 0, −0.5). The least direct gap is 4.77 eV, at the zone-boundary point k = (0.5, 0, −0.5). Other k-points, in another valley or along a flat band, lie so near an edge in energy that whether the gap is direct is too close to tell. Taken at face value, the valence band is about as high at a point near k = (0.34, 0, −0.44) as at a point near k = (0, 0.29, 0). Here k is in the reciprocal axes of the conventional cell.", "In HSE06, G₀W₀'s two edge states lie 3.95 eV apart. The quasiparticles' weights Z are 0.80 at the top and 0.78 at the bottom.", "Convergence: 12 k-points, with the screening and the empty bands cut off at 100 eV, give an unconverged 4.91 eV between the final edge states. Extrapolating the mesh, from 6 and 12 points, changes that by 0.00 eV. The DFT code's own correction for the incomplete basis, taken from two further runs on that finer mesh, one without it and one with it and with the program's own choice of bands and screening cutoff, changes those states' separation by −0.16 eV. An edge lies between the mesh's points, where the correction is interpolated. The numerical error is about ±0.25 eV, mostly from the basis. That error's share from the basis isn't measured for this crystal, but is taken as 40% of the correction, and at least 0.25 eV.", "The compact d levels of V converge very slowly with the basis in GW, so where they form a band edge, the gap rests on the DFT code's correction for that basis, and may be off by a few tenths of an eV. But its accuracy isn't established for V, where the error may be larger. Spin–orbit coupling changes r²SCAN's gap by under 0.02 eV."], "on_the_method": {"caveats": ["The compact d levels of V converge very slowly with the basis in GW, so where they form a band edge, the gap rests on the DFT code's correction for that basis, and may be off by a few tenths of an eV. But its accuracy isn't established for V, where the error may be larger.", "An edge lies between the mesh's points, where the correction is interpolated. The numerical error is about ±0.25 eV, mostly from the basis. That error's share from the basis isn't measured for this crystal, but is taken as 40% of the correction, and at least 0.25 eV."], "uncertainty_of_the_calculation": {"band gap": "0.25 eV"}}}, "run_times": {"this_calculation": ["G₀W₀@HSE06 quasiparticle energies with their ground state, 2 runs (48 atoms, 1,573 bands, 100 eV screening cutoff): 81 s (6 k-points) and 2.6 min (12 k-points) on 60 vCPUs (AMD EPYC).", "G₀W₀@HSE06 quasiparticle energies without the basis correction, with their ground state (48 atoms, 12 k-points, 1,573 bands, 100 eV screening cutoff): 5.6 min on 16 vCPUs (Intel Xeon).", "G₀W₀@HSE06 quasiparticle energies with the basis correction, with their ground state (48 atoms, 12 k-points, 1,010 bands, 101 eV screening cutoff): 5.0 min on 16 vCPUs (Intel Xeon).", "r²SCAN+rVV10 single point with band energies (48 atoms, 18 k-points, bands at 6 k-points): 8 s on 16 vCPUs (AMD EPYC).", "r²SCAN single point, 2 runs (48 atoms): 13 s (18 k-points) and 27 s (70 k-points) on 16 vCPUs (AMD EPYC).", "r²SCAN single point with band energies, 4 runs (48 atoms, 18 k-points): from 24 s (bands at 33 k-points) to 38 s (bands at 53 k-points) on 16 vCPUs, summing to 1.9 min.", "r²SCAN+SOC single point with band energies (48 atoms, 18 k-points, with a search for the band edges over many further k-points): 52 s on 16 vCPUs (AMD EPYC).", "Together these used 7.7 vCPU-hours."]}}